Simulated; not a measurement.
{"formula": "La3RhPd2In3", "space_group": "P-62m", "property": "electric field gradients and quadrupole couplings", "method": {"name": "r²SCAN", "program": "our DFT code", "known_error": "In our tests on 74 crystals, 83 quadrupole couplings of various elements lay typically 10% from the measured ones, and within 25% four times in five, though small ones can be far off."}, "notes": ["The gradients are for atoms at rest. Vzz is the tensor's principal value of largest size. A coupling is the size of eQVzz/h, for the isotope's tabulated quadrupole moment Q (Stone, IAEA, INDC(NDS)-0833, 2021).", "Spin–orbit coupling is left out, which can move the gradients at and beside In. In our tests it moved some heavy elements' by next to nothing, and Bi's in Bi₂Se₃ by over half.", "The gradient at Pd is what is left of large parts that cancel. In our repeats of gradients over 0.3 × 10²¹ V/m² that passed our other checks, our DFT code's and VASP's sizes differed by over a quarter at 3 of 36 sites of Pd and 12 of 55 of Pt."], "caution": "Some of these results are doubtful; see the notes after them.", "structure": {"cell": {"a": 7.705, "c": 4.192}, "sites": [["La", "3f", 0.4092, 0, 0], ["Rh", "1a", 0, 0, 0], ["Pd", "2d", "1/3", "2/3", 0.5], ["In", "3g", 0.7586, 0, 0.5]], "relaxed_in": "r²SCAN", "starting_structure": "a calculated one from the Open Quantum Materials Database"}, "values": {"sites": {"La": {"Vzz_1e21_V_per_m2": 5.95, "asymmetry": 0.17, "isotope": "139La", "quadrupole_coupling_size_MHz": 29.7, "highest_NQR_line_MHz": 6.34}, "Rh": {"Vzz_1e21_V_per_m2": 1.84, "asymmetry": 0.0}, "Pd": {"Vzz_1e21_V_per_m2": 14.3, "asymmetry": 0.0, "isotope": "105Pd", "quadrupole_coupling_size_MHz": 228, "highest_NQR_line_MHz": 68.3}, "In": {"Vzz_1e21_V_per_m2": -3.32, "asymmetry": 0.84, "Vzz_axis": "along c", "isotope": "115In", "quadrupole_coupling_size_MHz": 62.0, "highest_NQR_line_MHz": 9.71}}}, "ground_state": {"method": "r²SCAN", "program": "our DFT code", "energy_above_hull_meV_per_atom": 5, "magnetic_order": "none"}, "notes_on_the_results": {"notes": ["By Löwdin's projections, In's p orbital along the axis of Vzz holds 0.74 electrons, and the two across it 0.72 each on average. These counts move charge from anions to cations, so they compare only between sites with like neighbours, and to about 0.03 electron. In our tests an imbalance of under 0.2 electron followed the gradient poorly.", "At La, Rh and Pd, a coarser mesh of k-points may change the gradient by up to a quarter, or by 0.04 × 10²¹ V/m² where it is small.", "Where the asymmetry is near 1, Vzz's sign and axis say little."]}, "run_times": {"this_property": ["Our DFT code, r²SCAN single point with electric field gradients (9 atoms, 2,420 k-points): 29 s on 16 vCPUs (AMD EPYC).", "Our DFT code, r²SCAN single point with electric field gradients (9 atoms, 1,215 k-points): 56 s on 4 vCPUs (AMD EPYC).", "Our DFT code, r²SCAN single point (9 atoms, 588 k-points): 44 s on 4 vCPUs (AMD EPYC).", "Together these used 14 vCPU-minutes."]}}